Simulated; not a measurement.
{"formula": "Ba3Mg7Ga4", "space_group": "C2/m", "property": "relaxed structure and formation energy", "method": {"name": "r²SCAN", "program": "dft", "known_error": "On alloys and other crystals with few anions or none in our tests, it missed measured formation enthalpies by 0.05 eV per atom and volumes by 1.5% on average. Its competing phases and elements may have used any of our builds. Put on one zero, their energies agreed within 0.13 meV per atom in nine of ten, but about one magnetic run in fifty ended in another state."}, "notes": ["A learned potential took the relaxation's first steps, and DFT finished it. No distortion of lower symmetry was looked for, except any that an order of spins or orbitals brings, so the crystal may be unstable against one.", "The hull is built from a list of measured and predicted phases of these elements, in the same method. Most of those were relaxed by a learned potential and then loosely by DFT, which in a few left the potential's cell as it was.", "The states at the Fermi level are averaged over about 0.1 eV.", "A label such as Ba1 counts that element's sites, in the structure's order.", "The formation energy is relative to bcc Ba, hcp Mg and α-Ga.", "Our list of phases has no other structure of this formula, so none was compared."], "values": {"formation_energy_eV_per_atom": -0.257, "energy_above_hull_meV_per_atom": 52, "cohesive_energy_eV_per_atom": 2.36, "band_gap_eV": 0.0, "states_at_fermi_level_per_eV_per_atom": 0.53, "unenhanced_sommerfeld_coefficient_mJ_per_K2_per_mol_of_atoms": 1.26, "density_g_per_cm3": 3.78, "volume_Å3_per_atom": 26.99, "magnetic_order": "none", "dimensions_of_bonding": 3, "is_polar": false, "nearest_neighbours_Å": {"Mg–Ga": 2.83, "Ba–Ga": 3.43}, "neighbours": {"Ba1": "6 Ga (2 at 3.50 and 4 at 3.62 Å) and 10 Mg (2 at 3.68, 4 at 3.88 and 4 at 3.91 Å)", "Ba2": "6 Ga (4 at 3.43 to 3.50 and 2 at 3.97 to 4.08 Å) and 10 Mg at 3.45 to 3.84 Å", "Mg1": "2 Ga at 2.88 Å (180° apart), 6 Mg (4 at 3.27 and 2 at 3.45 Å) and 4 Ba at 3.84 Å [cuboctahedron]", "Mg2": "3 Ga (2 at 2.83 and 1 at 2.94 Å), 5 Mg (2 at 3.39, 1 at 3.45 and 2 at 3.56 Å) and 4 Ba (1 at 3.46, 2 at 3.59 and 1 at 3.68 Å) [distorted cuboctahedron]", "Mg3": "4 Ga (2 at 2.91, 1 at 2.92 and 1 at 3.08 Å), 1 Mg at 3.03 Å and 5 Ba (2 at 3.45, 1 at 3.56 and 2 at 3.88 Å) [2 more Mg at 3.87 Å]", "Mg4": "3 Ga (1 at 2.84 and 2 at 3.08 Å), 5 Mg (1 at 3.03, 2 at 3.27 and 2 at 3.39 Å) and 4 Ba (1 at 3.68, 1 at 3.69 and 2 at 3.91 Å)", "Ga1": "6 Mg (1 at 2.88, 2 at 2.91 and 3 at 3.08 Å) and 4 Ba (2 at 3.43, 1 at 3.50 and 1 at 3.97 Å)", "Ga2": "5 Mg at 2.83 to 2.94 Å and 4 Ba (2 at 3.50 and 2 at 3.62 Å)"}, "lowest_mixture_of_other_formulas": [{"formula": "BaMg5Ga2", "space_group": "Immm", "share_of_atoms": 0.571, "formation_energy_eV_per_atom": -0.261, "structure_is_from": "OQMD"}, {"formula": "BaMgGa", "space_group": "P4/nmm", "share_of_atoms": 0.429, "formation_energy_eV_per_atom": -0.372, "structure_is_from": "OQMD"}], "energy_above_that_mixture_meV_per_atom": 52}, "structure": {"cell": {"a": 18.059, "b": 4.865, "c": 10.473, "beta": 124.78}, "sites": [["Ba", "2a", 0, 0, 0], ["Ba", "4i", 0.2998, 0, 0.2922], ["Mg", "2c", 0, 0, 0.5], ["Mg", "4i", 0.1629, 0, 0.4247], ["Mg", "4i", 0.3267, 0, 0.9812], ["Mg", "4i", 0.495, 0, 0.7031], ["Ga", "4i", 0.1223, 0, 0.8341], ["Ga", "4i", 0.3429, 0, 0.719]], "relaxed_in": "r²SCAN", "before_relaxation": {"source": "a calculated one from the Alexandria database", "space_group": "C2/m", "cell": {"a": 18.063, "b": 4.863, "c": 10.721, "beta": 125.36}, "sites": [["Ba", "2a", 0, 0, 0], ["Ba", "4i", 0.3013, 0, 0.2951], ["Mg", "2c", 0, 0, 0.5], ["Mg", "4i", 0.1599, 0, 0.4215], ["Mg", "4i", 0.325, 0, 0.9828], ["Mg", "4i", 0.4941, 0, 0.7052], ["Ga", "4i", 0.1201, 0, 0.8328], ["Ga", "4i", 0.3409, 0, 0.7205]]}}, "notes_on_the_results": {"notes": ["No lower state came from starting with parallel or opposed spins."]}, "run_times": {"relaxation_and_ground_state": ["The learned potential PET-MAD, first guess at the structure, which DFT may not use (14 atoms): 11 s on 4 vCPUs (AMD EPYC).", "r²SCAN single point, 2 runs (14 atoms): 20 s (96 k-points, light settings) and 43 s (36 k-points, spin-polarised) on 4 vCPUs (AMD EPYC).", "r²SCAN single point, 8 runs: from 11 s (14 atoms, 240 k-points) to 38 s (28 atoms, 48 k-points, spin-polarised, light settings) on 16 vCPUs (AMD EPYC), summing to 2.9 min.", "r²SCAN relaxation (14 atoms, 120 k-points, 7 steps): 29 s on 16 vCPUs (AMD EPYC).", "r²SCAN single point with band energies (14 atoms, 135 k-points, bands at 180 k-points): 24 s on 16 vCPUs (AMD EPYC).", "Together these used 65 vCPU-minutes."]}}